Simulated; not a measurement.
{"formula": "Sc2O2S", "space_group": "P6_3/mmc", "property": "point defect", "of": {"defect": "Sc vacancy"}, "method": {"name": "HSE06 supercell at one k-point, with the atoms held where r²SCAN left them after a search in PBEsol, and corrected for its size", "program": "VASP 6.6.1, with our DFT code for the band gap and the permittivities, and pydefect 0.10.1 for the correction", "known_error": "This sort of defect wasn't checked systematically, but donors' levels deeper than 0.1 eV were 0.3 eV from measured ones on average, and anion vacancies' 0.5 eV; it binds localised holes less deeply than our study in r²SCAN, by up to 2 eV in the widest gaps."}, "notes": ["Charges from +1 to −3 were calculated, in a supercell of 90 atoms whose images lie 10.6 Å apart. There, at one mean-value k-point, away from Γ, VASP relaxed 27 defect structures with PBEsol, and then, with r²SCAN, the best at each charge that the defect held. A relaxation stops, often at its first step in the second functional, once it is predicted to gain under 4 meV more in the first or 8 meV in the second, and that gain is counted. One that runs out of steps may have up to 50 meV left. The size correction (after Kumagai and Oba) uses a static permittivity of 15.2 to 19.6 by axis.", "At a charge of −1 or above, the vacancy's holes can bond the anions around it in many ways. So further starting structures brought those anions together, or moved one towards the empty site. The most promising new structures, if any, were also relaxed in r²SCAN, and count where it finds them clearly lower. A still lower one isn't ruled out.", "Only the nearest neighbours are listed, so longer bonds may be left out.", "The remaining notes are on the crystal's structure and ground state.", "The gap in r²SCAN is typically 20 to 30% too narrow, by our tests."], "caution": "Some of these results are doubtful; see the notes after them.", "structure": {"cell": {"a": 3.528, "c": 12.543}, "sites": [["Sc", "4f", "1/3", "2/3", 0.1065], ["O", "4f", "1/3", "2/3", 0.5652], ["S", "2b", 0, 0, 0.25]], "relaxed_in": "r²SCAN", "starting_structure": "a measured one from the Crystallography Open Database"}, "values": {"host_band_gap_eV": 3.18, "stable_charges": [1, -3], "transition_levels": [{"charges": "+1/-3", "above_valence_band_eV": 0.97, "below_conduction_band_eV": 2.21}]}, "ground_state": {"method": "r²SCAN", "program": "our DFT code", "energy_above_hull_meV_per_atom": 0, "magnetic_order": "none"}, "notes_on_the_results": {"notes": ["VASP then ran HSE06 on five of the defect's structures and on the perfect cell, with the atoms held. Those are the states that were stable in r²SCAN or might become so, and the hybrid hasn't tested any other charge. The valence-band top is the perfect cell's highest level, moved by r²SCAN's step from its k-point to the true top, and the gap of 3.2 eV is HSE06's by our DFT code.", "As the Fermi level rises through the gap, the defect's charge goes from +1 to −3. (+1/−3) lies 0.97 eV above the valence-band top and 2.21 eV below the conduction-band bottom. It takes more than one electron at once (negative U), and there the charge 0 lies 0.72 eV higher, −1 lies 0.34 eV higher and −2 lies 0.25 eV higher.", "Counting from the valence-band top, the study from r²SCAN's energies, in the same gap, has (+1/−2) at 0.78 eV; (−2/−3) at 0.96 eV. That study's energy at a charge of −2 isn't plain r²SCAN's, whose self-interaction tends to spread a carrier. The trapped hole's energy is taken from its orbital, as calculated in the same structure without that carrier.", "At a charge of −3, its 4 nearest O (at first 2.10 to 2.15 Å away) move about 0.25 Å outwards. At a charge of +1, one S atom nearby moves 2.0 Å towards the site, and then has 2 S at 2.09 Å.", "With self-interaction taken out, the study in r²SCAN traps a hole 0.96 eV from the valence-band top, at a charge of −2. Methods can differ by half an eV or more on such a carrier, even on one structure.", "HSE06 often makes so wide a gap too narrow, by a few tenths of an eV or, in the widest, by over 2 eV, so levels may lie further from one edge or both than is given, and one just inside the true gap may be missed."]}, "run_times": {"this_property": ["Our DFT code, r²SCAN single point (10 atoms, 98 k-points): 7 s on 4 vCPUs (AMD EPYC).", "Our DFT code, HSE06 single point with band energies (10 atoms, 98 k-points, bands at 1 k-point): 37 s on 16 vCPUs (AMD EPYC).", "Our DFT code, r²SCAN single point with band energies (10 atoms, 192 k-points, bands at 4 k-points): 7 s on 4 vCPUs (AMD EPYC).", "Our DFT code, r²SCAN DFPT Γ-point phonons, permittivity and Born charges with their ground state (10 atoms, 98 k-points, further k-points of its own for the field's response): 21 s on 16 vCPUs (AMD EPYC).", "pydefect, finite-size charge corrections, 40 runs: 1 to 7 s each on 4 vCPUs, summing to 93 s.", "Its runs, timed or not, include those on the perfect crystal, and the semilocal search for the defect's structures."]}}